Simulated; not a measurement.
{"formula": "Cs2CaTa2O7", "space_group": "I4/mmm", "property": "effective masses", "method": {"name": "r²SCAN without spin–orbit coupling or phonons, as the bare bands' conductivity masses, averaged over each edge's carriers at 300 K", "program": "The DFT code and BoltzTraP2 26.3.1", "known_error": "We have no test on bands as narrow as its holes', whose masses depend strongly on the functional, and whose real carriers often hop as small polarons, while in our tests the electrons' masses of 12 semiconductors were 8% off HSE06's."}, "notes": ["A carrier's mass is the harmonic mean over directions.", "The distance to the next band is the least at one k-point, among the states within 0.1 eV of the edge.", "Values are capped at 50 mₑ. A heavier mass is only rough, and the interpolation's noise can make it far too light.", "Coordinates of k are in the reciprocal axes of the conventional cell.", "The remaining notes are on the crystal's structure and ground state.", "The gap in r²SCAN is typically 20 to 30% too narrow, by our tests."], "structure": {"cell": {"a": 3.993, "c": 24.133}, "sites": [["Cs", "4e", 0, 0, 0.1909], ["Ca", "2a", 0, 0, 0], ["Ta", "4e", 0, 0, 0.4154], ["O", "2b", 0, 0, 0.5], ["O", "4e", 0, 0, 0.3383], ["O", "8g", 0, 0.5, 0.0758]], "relaxed_in": "r²SCAN", "starting_structure": "a calculated one from the Alexandria database"}, "values": {"electron_mass_mₑ": 0.48, "electron_masses_by_direction_mₑ": {"in the ab plane": 0.32, "along c": "over 50"}, "electron_density_of_states_mass_mₑ": 1.1, "effective_density_of_conduction_states_at_300_K_per_cm3": 2.8e+19, "conduction_bottom_at": "Γ", "distance_to_the_next_conduction_band_eV": 0.13, "hole_mass_mₑ": 3.1, "hole_masses_by_direction_mₑ": {"in the ab plane": 2.1, "along c": "over 50"}, "hole_density_of_states_mass_mₑ": 7.5, "effective_density_of_valence_states_at_300_K_per_cm3": 5.2e+20, "valence_top_at": "zone-boundary point k = (0.5, 0.5, 0)", "distance_to_the_next_valence_band_eV": 0.0}, "ground_state": {"method": "r²SCAN", "program": "dft", "energy_above_hull_meV_per_atom": 28, "magnetic_order": "none"}, "notes_on_the_results": {"notes": ["Electrons, whose edge lies at Γ: 0.32 mₑ in the ab plane and over 54000 along c, with a harmonic mean of 0.48. Their density-of-states mass, with all bands and valleys, is 1.08 mₑ. At the edge's own wavevector, the next band lies 0.14 eV higher. Among the states within 0.1 eV of the edge, that vertical distance falls to about 0.13 eV.", "Holes, whose edge lies at the zone-boundary point k = (0.5, 0.5, 0): 2.06 mₑ in the ab plane and over 8800 along c, with a harmonic mean of 3.09. Their density-of-states mass, with all bands and valleys, is 7.54 mₑ. Two bands meet at the edge, to within 5 meV."]}, "run_times": {"this_property": ["r²SCAN single point with band energies, 2 runs (12 atoms, 49 k-points): 8 s (bands at 1 k-point) and 12 s (bands at 35 k-points) on 4 vCPUs (Intel Xeon).", "r²SCAN single point with band energies, 5 runs (12 atoms, 49 k-points): from 9 s (bands at 126 k-points) to 18 s (bands at 248 k-points) on 16 vCPUs (Intel Xeon), summing to 68 s.", "BoltzTraP2, band interpolation and Boltzmann transport (12 atoms, 8 bands, 534 irreducible k-points): 14 s on 4 vCPUs (Intel Xeon).", "Together these used 20 vCPU-minutes."]}}